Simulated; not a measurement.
{"formula": "Cs2Pd2NpTe4", "space_group": "C2/m", "property": "Bader charges", "method": {"name": "r²SCAN+rVV10, with Bader's analysis of the density", "program": "our DFT code", "known_error": "In our tests on over 100 crystals, our DFT code's and VASP's mean charges of an element differed by 0.01 e in the median, and by about 0.3 e at most, in perchlorates, where our DFT code's match a calculation with all the electrons."}, "notes": ["Sites are numbered by element in the order of the structure's list, and are given only where an element's atoms differ by 0.05 e or more.", "A Bader charge is not an oxidation state: in a salt it's usually smaller, and in an alloy it also counts how the atoms share the space.", "Our own script averages the atoms' charges, and gives any maximum of the density on a bond between two like atoms of a non-metal or metalloid to those atoms.", "Electrons between the atoms, as in an electride, count as an atom's unless the density has a maximum there.", "The values leave out spin–orbit coupling.", "The remaining notes are on the crystal's structure and ground state.", "A partly filled 5f shell has several states in r²SCAN, and a calculation can end in one that is up to 0.1 eV per atom above the lowest, with another gap and another ranking of the magnetic orders. In our tests, r²SCAN's volumes for metals with moments on uranium, plutonium or americium ran from 6% too small to 15% too large.", "The ground state's moments on neptunium are the spins alone, without the orbital moments that spin–orbit coupling brings. The real moments on neptunium, and their order, may be quite different, and in many such metals they vanish.", "Spin–orbit coupling, which is left out, splits the 5f bands of neptunium, and DFT can miss strong correlation in them, so the real states at the Fermi level may be quite different.", "r²SCAN+rVV10 can give a metal moments that are too large, or that the real one lacks, and can choose the wrong order."], "caution": "The crystal's structure or ground state is in some doubt; see the notes after the results.", "structure": {"cell": {"a": 16.031, "b": 4.395, "c": 8.959, "beta": 107.52}, "sites": [["Cs", "4i", 0.1348, 0, 0.5602], ["Pd", "4i", 0.3157, 0, 0.0071], ["Np", "2a", 0, 0, 0], ["Te", "4i", 0.1981, 0, 0.1639], ["Te", "4i", 0.482, 0, 0.2303]], "relaxed_in": "r²SCAN+rVV10", "starting_structure": "a calculated one from the Alexandria database"}, "values": {"mean_charges_e": {"Cs": 0.74, "Pd": -0.19, "Np": 1.63, "Te": -0.68}, "charges_of_unlike_sites_e": {"Te1": -0.41, "Te2": -0.96}, "mean_basin_volumes_Å3": {"Cs": 38.4, "Pd": 21.7, "Np": 22.3, "Te": 39.6}}, "ground_state": {"method": "r²SCAN+rVV10", "program": "our DFT code", "energy_above_hull_meV_per_atom": 76, "magnetic_order": "ferromagnetic", "kind_of_order_is_decided_in_this_method": false}, "notes_on_the_results": {"notes": ["The remaining notes are on the crystal's structure and ground state.", "The magnetic order is undecided, since an order that lay near or below parallel spins in rougher runs has no final run on this structure."]}, "run_times": {"this_property": ["Our DFT code, r²SCAN+rVV10 single point with Bader charges, with its SCF unconverged (18 atoms, 144 k-points, spin-polarised): 33 min on 16 vCPUs (Intel Xeon).", "Our DFT code, r²SCAN+rVV10 single point with Bader charges (18 atoms, 144 k-points, spin-polarised): 95 min on 32 vCPUs (Intel Xeon).", "Together these used 60 vCPU-hours."]}}